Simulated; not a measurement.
{"formula": "Sr3UZr2N6", "space_group": "C2/m", "property": "plasma frequency and Fermi velocity", "method": {"name": "r²SCAN", "program": "The DFT code and BoltzTraP2 26.3.1", "known_error": "In our tests on 28 metals, its plasma frequencies missed the measured ones by 13% in the median and were mostly too high, most of all in the magnets Fe and FeSn, at 1.7 and 2.6 times the measured."}, "notes": ["BoltzTraP2 interpolated the bands from 1278 irreducible k-points. The sums over the Fermi surface are at 300 K, without spin–orbit coupling. The plasma frequency is Drude's, unscreened. All electrons are taken to have one mean free path λ, which isn't calculated. Correlations that make electrons heavier are left out.", "In reality an actinide's 5f bands are much changed by spin–orbit coupling and by correlation, which are left out, so these figures are only a rough guide wherever those bands reach the Fermi level.", "These are the figures of the magnetic order that is given, and can change much with that order.", "The remaining notes are on the crystal's structure and ground state.", "A partly filled 5f shell has several states in r²SCAN, and a calculation can end in one that is up to 0.1 eV per atom above the lowest, with another gap and another ranking of the magnetic orders. In our tests, r²SCAN's volumes for metals with moments on uranium ran from 4% too small to 7% too large. In our tests against measurement, r²SCAN bound U₂N₃ too strongly, by 0.12 to 0.15 eV per atom, though it had UN's formation energy right.", "DFT can miss strong correlation in the 5f bands of uranium, so the real states at the Fermi level may be quite different.", "r²SCAN can give a metal moments that are too large, or that the real one lacks, and can choose the wrong order."], "caution": "The crystal's structure or ground state is in some doubt; see the notes after the results.", "values": {"plasma_frequency_eV": 2.41, "rms_fermi_velocity_1e5_m_per_s": 3.93, "resistivity_times_mean_free_path_1e-16_ohm_m2": 34.3, "lowest_plasma_frequency_eV": 2.31, "highest_plasma_frequency_eV": 2.6, "resistivity_times_mean_free_path_along_best_axis_1e-16_ohm_m2": 31.8, "resistivity_times_mean_free_path_along_worst_axis_1e-16_ohm_m2": 36.2}, "structure": {"cell": {"a": 5.931, "b": 10.267, "c": 6.253, "beta": 108.43}, "sites": [["Sr", "2a", 0, 0, 0], ["Sr", "4g", 0, 0.3308, 0], ["U", "2d", 0, 0.5, 0.5], ["Zr", "4h", 0, 0.1664, 0.5], ["N", "4i", 0.2338, 0, 0.6976], ["N", "8j", 0.2318, 0.334, 0.6976]], "relaxed_in": "r²SCAN", "starting_structure": "a calculated one from the Alexandria database"}, "ground_state": {"method": "r²SCAN", "program": "dft", "energy_above_hull_meV_per_atom": 1, "magnetic_order": "antiferromagnetic", "kind_of_order_is_decided_in_this_method": false}, "notes_on_the_results": {"notes": ["The plasma frequency is 2.60 eV at 9° from [101] and 2.31 across that direction, with a root mean square of 2.41. On their own k-mesh, these sums have 0.22 states per eV and atom at the Fermi level.", "The resistivity times λ is 31.8 × 10⁻¹⁶ Ω m² at 14° from [101], 35.3 along b and 36.2 at 11° from [10−1], with a harmonic mean of 34.3.", "The remaining notes are on the crystal's structure and ground state.", "The ground state's moments on uranium are the spins alone, without the orbital moments that spin–orbit coupling brings. The real moments on uranium, and their order, may be quite different, and in many such metals they vanish.", "The magnetic order is undecided, since the lowest states are too close to rank with confidence."]}, "run_times": {"this_property": ["r²SCAN single point with band energies, 9 runs (24 atoms, 288 k-points, spin-polarised): from 37 s (bands at 65 k-points) to 4.0 min (bands at 320 k-points) on 16 vCPUs, summing to 21 min.", "BoltzTraP2, band interpolation and Boltzmann transport, 4 runs (24 atoms): from 3 s (10 bands, 65 irreducible k-points) to 9 s (12 bands, 1,278 irreducible k-points) on 4 vCPUs (Intel Xeon), summing to 19 s.", "Together these used 5.6 vCPU-hours."]}}